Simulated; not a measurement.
{"formula": "C8H20Br2CoO6", "space_group": "P-1", "property": "lattice thermal conductivity", "of": {"temperature_K": 300}, "method": {"name": "the phonons' Boltzmann equation with three-phonon, four-phonon and isotope scattering but none by spins, and wave-like tunnelling between branches, on forces from r²SCAN+rVV10", "program": "The DFT code, phono3py 4.13 and FourPhonon 1.3, with our own scripts for the force constants", "known_error": "In our tests near 300 K, some in PBEsol, crystals that were too anharmonic for this method or had imaginary modes came out at 0.3 to 4 times the measured value."}, "notes": ["The forces are those of the ferromagnetic state that was calculated, at 0 K. Heat that the spins carry is left out, and so is their scattering of phonons. That scattering would lower the lattice's part, above all where the spins are disordered. In our test at 300 K, MnF₂, MnO and MnTe, and NiO and Fe₂O₃ with a U, came out at 0.7 to 1.4 times their measured conductivities, but Cr₂O₃ at 3.4 times.", "Wavevectors q are in the reciprocal axes of the conventional cell.", "The remaining notes are on the crystal's structure and ground state.", "Without a U, the gap in r²SCAN+rVV10 of a compound with moments on an open d shell can be several times too narrow.", "r²SCAN+rVV10 can choose the wrong magnetic order, or give one to a crystal that really has none."], "caution": "Some of these results are doubtful; see the notes after them.", "values": {"conductivity_W_per_m_K": null}, "structure": {"cell": {"a": 5.716, "b": 6.86, "c": 10.062, "alpha": 99.77, "beta": 102.04, "gamma": 111.76}, "sites": [["Co", "1a", 0, 0, 0], ["H", "2i", 0.1609, 0.2516, 0.7913], ["H", "2i", 0.1609, 0.4851, 0.9023], ["H", "2i", 0.2343, 0.6306, 0.3586], ["H", "2i", 0.2665, 0.9549, 0.2347], ["H", "2i", 0.2637, 0.7418, 0.5379], ["H", "2i", 0.3023, 0.1053, 0.6065], ["H", "2i", 0.3024, 0.2507, 0.4748], ["H", "2i", 0.3539, 0.5693, 0.1493], ["H", "2i", 0.4533, 1.0007, 0.1381], ["H", "2i", 0.4921, 0.3969, 0.2153], ["C", "2i", 0.2729, 0.3886, 0.8852], ["C", "2i", 0.332, 0.7779, 0.447], ["C", "2i", 0.3713, 0.1373, 0.5151], ["C", "2i", 0.4645, 0.4722, 0.1297], ["O", "2i", 0.2495, 0.9374, 0.4042], ["O", "2i", 0.2673, 0.9366, 0.1356], ["O", "2i", 0.3109, 0.2977, 0.0028], ["Br", "2i", 0.0981, 0.817, 0.7875]], "relaxed_in": "r²SCAN+rVV10", "starting_structure": "a measured one from the Crystallography Open Database"}, "ground_state": {"method": "r²SCAN+rVV10", "program": "dft", "energy_above_hull_meV_per_atom": 161, "magnetic_order": "ferromagnetic", "kind_of_order_is_decided_in_this_method": false}, "notes_on_the_results": {"notes": ["The conductivity isn't settled, since the calculation gives its phonons a mean width of 13.0% of their frequencies, which is too wide for the method, whose limit is 8%. That width may be the method's error, since the crystal has stiff bonds, with phonons up to 3444 cm⁻¹, and where such bonds swing, as in a molecular ion, this method can overstate four-phonon scattering. Without four-phonon scattering, whose calculated rates are unsure once they are so high, the mean width would be 2.6%. The fitted force constants give no imaginary phonon.", "Much of the heat would pass by tunnelling between modes, which this method overestimates in a crystal of weakly bound layers, chains or molecules. The solution itself came to 2.29 W/(m K), as a mean over directions. That and the figures below may be far off, and count as no values. In our tests, crystals that were too anharmonic mostly came out at 0.4 to 0.9 times their measured conductivities, but CuI at 4 times. The force constants were fitted to the forces in 142 randomly displaced supercells, with Born charges found by perturbation theory with PBEsol+U, on the crystal as relaxed in that, with a U of 3.32 eV on Co.", "By direction, the solution came to 2.09 W/(m K) along a, 2.69 along b and 2.48 along c, and its principal values are 1.68, 2.46 and 2.73. The lowest lies 15° from the normal to b and c. The lowest isn't settled, since much of it is tunnelling between modes, which this method overestimates across weakly bound layers or chains. The middle principal value, 2.46, may be too high, since 88% of it is tunnelling between modes, which this method overestimates across weakly bound chains or molecules.", "The heat capacity is 1.69 MJ/(m³ K). In displacements as large as classical thermal motion's, the cubic forces are 13% of the harmonic ones. The strongest bonds set that figure, which says little of a loosely held atom. Over all the modes, most of which carry little heat, the phonons' widths are on average 13.0% of their frequencies, and would be 2.6% without four-phonon scattering. Four-phonon collisions make 28% of the scattering of those that carry the heat.", "Half of the heat is carried by phonons below 44 cm⁻¹, and nine tenths below 191, in a spectrum that reaches 3444 and whose widest gap runs from 1648 to 2982. Half is carried by free paths of over 5.3 nm, in modes that hold 0.99% of the heat capacity. Half is carried by phonons that are faster than 1.9 km/s, and half by those that live longer than 2.5 ps. These medians follow whichever modes still carry the heat, so more scattering can raise them.", "By frequency, in steps of 25 cm⁻¹ from zero, the shares of the heat are 21, 39, 16, 4, 3, 3, 2, 3 and 4%, with 4% above 225. By branch, counted from the lowest at each wavevector, the first 6 carry 20, 19, 26, 8, 2 and 1%, and the other 105 together 24%.", "These are the 8 modes with the largest shares of the heat on this mesh of 105 wavevectors, each with its number of equivalent wavevectors, its frequency, speed and lifetime, and their joint share: branch 3 at q = (1/7, 0, 0), ×2, 42 cm⁻¹, 4.0 km/s, 6.0 ps, 8.2%; branch 1 at q = (1/7, −1/5, 0), ×2, 19 cm⁻¹, 2.1 km/s, 8.8 ps, 3.7%; branch 1 at q = (1/7, 0, 0), ×2, 19 cm⁻¹, 2.1 km/s, 9.4 ps, 3.6%; branch 2 at q = (1/7, −1/5, 0), ×2, 24 cm⁻¹, 2.1 km/s, 7.8 ps, 3.4%; branch 3 at q = (1/7, −1/5, 0), ×2, 33 cm⁻¹, 3.0 km/s, 3.8 ps, 3.4%; branch 3 at q = (0, 1/5, 0), ×2, 47 cm⁻¹, 3.7 km/s, 2.5 ps, 3.3%; branch 2 at q = (0, 1/5, 0), ×2, 23 cm⁻¹, 2.0 km/s, 6.1 ps, 2.4%; branch 4 at q = (1/7, 0, 1/3), ×2, 51 cm⁻¹, 3.5 km/s, 2.3 ps, 2.2%. The modes nearest Γ also stand for the longer waves that the mesh misses, so their shares, and those of the lowest frequencies, depend on the mesh. The four-phonon rates are sampled at random, so the lifetime and share of a mode that is scattered mostly that way can be far off.", "It would be 12% higher without four-phonon scattering, the same with one isotope of each element, and the same by relaxation times, which treat every collision as resisting the flow. Tunnelling between modes gives 82% of it, or 1.9 W/(m K), which is left out of the shares of the heat above. Our own correction for the longest sound waves, which phono3py's mesh samples poorly, gives 4% of the conductivity. In grains of 100 nm, whose walls scatter every phonon, it is 2.26 W/(m K), or 99% as much. That includes 1.9 W/(m K) of tunnelling, which was calculated again with the walls' scattering added to the modes' widths. Of the heat in those grains, tunnelling aside, half is carried below 46 cm⁻¹ and nine tenths below 196, and the lowest three branches carry 62%. Tunnelling isn't calculated again for the mean values without four-phonon scattering and with one isotope of each element, but is held at 1.9 W/(m K).", "By the fitted force constants, the lowest optical mode at Γ is 60 cm⁻¹, with 71% of its kinetic energy on Br and 13% on C; and the lowest mode of the waves that double the cell, at q = (0, 0, 1/2), is 28 cm⁻¹, with 43% of its kinetic energy on Br, 20% on O, 18% on Co and 15% on C. Under 40 cm⁻¹ the fit can be off by tens of cm⁻¹, and can hide a weak instability. A mode can be low because its atoms are heavy, so these shares needn't show which atom is held most loosely.", "At 300 K its phonons are strongly damped. Heat then also shifts their frequencies, which is left out, and can change the value by a third or more. The widths and the four-phonon share may be too high, and the conductivity too low, since the crystal has stiff bonds, with phonons up to 3444 cm⁻¹, and where such bonds swing, as in a molecular ion, this method can overstate four-phonon scattering. Hydrogen's zero-point motion is large, and its effect on the force constants is left out. In our test, r²SCAN gave LiH 1.5 times its measured conductivity, and NaH 3 times a pressed pellet's.", "In its harmonic spectrum, by frozen waves, a mode at Γ or on the zone's boundary is too soft, beside the calculation's noise, to be sure of its frequency or that it's real.", "The remaining notes are on the crystal's structure and ground state.", "The magnetic order is undecided, since the lowest states are too close to rank with confidence."]}, "run_times": {"this_property": ["Drawing of randomly displaced supercells: 12 s on 4 vCPUs (AMD EPYC).", "r²SCAN+rVV10 single point, 146 runs (spin-polarised): from 18 s (148 atoms, 6 k-points) to 86 s (185 atoms, 12 k-points) on 16 vCPUs, summing to 92 min.", "PBEsol+U single point, 2 runs (37 atoms, 30 k-points, spin-polarised): 9 to 11 s each on 16 vCPUs (AMD EPYC).", "PBEsol+U search for the lowest filling of the orbitals (37 atoms, 8 k-points, spin-polarised, light settings): 15 s on 4 vCPUs (AMD EPYC).", "PBEsol+U relaxation, 2 runs (37 atoms, spin-polarised): 19 s (120 k-points, 2 steps) and 25 s (30 k-points, 11 steps) on 16 vCPUs (AMD EPYC).", "PBEsol+U single point with band energies, 2 runs (37 atoms, 120 k-points, spin-polarised): 34 s (bands at 31 k-points) and 41 s (bands at 113 k-points) on 16 vCPUs (AMD EPYC).", "PBEsol+U DFPT permittivity and Born charges with their ground state (37 atoms, 48 k-points, further k-points of its own for the field's response, spin-polarised): 3.2 min on 16 vCPUs (AMD EPYC).", "phono3py and FourPhonon, phonon Boltzmann transport with three-phonon scattering and randomly sampled four-phonon processes, after a fit of force constants to given forces (37 atoms, 105 three-phonon q-points): 49 min on 32 vCPUs (AMD EPYC).", "Together these used 52 vCPU-hours."]}}